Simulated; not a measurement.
{"formula": "ZnBeTe2", "space_group": "P-4m2", "property": "electric field gradients and quadrupole couplings", "method": {"name": "r²SCAN+rVV10", "program": "dft", "known_error": "In our tests on 74 crystals, 83 quadrupole couplings of various elements lay typically 10% from the measured ones, and within 25% four times in five, though small ones can be far off."}, "notes": ["The gradients are for atoms at rest. Vzz is the tensor's principal value of largest size. A coupling is the size of eQVzz/h, for the isotope's tabulated quadrupole moment Q (Stone, IAEA, INDC(NDS)-0833, 2021).", "Spin–orbit coupling is left out, which can move the gradients at and beside Te. In our tests it moved some heavy elements' by next to nothing, and Bi's in Bi₂Se₃ by over half.", "The remaining notes are on the crystal's structure and ground state.", "The gap in r²SCAN+rVV10 is typically 20 to 30% too narrow, by our tests.", "With spin–orbit coupling a gap in r²SCAN+rVV10 is usually too narrow, so it needn't be nearer the real one than the gap without."], "values": {"sites": {"Zn": {"Vzz_1e21_V_per_m2": -1.15, "asymmetry": 0.0, "Vzz_axis": "along c", "isotope": "67Zn", "quadrupole_coupling_size_MHz": 3.4, "highest_NQR_line_MHz": 1.02}, "Be": {"Vzz_1e21_V_per_m2": 0.063, "asymmetry": 0.0, "isotope": "9Be", "quadrupole_coupling_size_MHz": 0.08, "highest_NQR_line_MHz": 0.04}, "Te": {"Vzz_1e21_V_per_m2": -2.43, "asymmetry": 0.16}}}, "structure": {"cell": {"a": 4.132, "c": 5.899}, "sites": [["Zn", "1a", 0, 0, 0], ["Be", "1c", 0.5, 0.5, 0.5], ["Te", "2g", 0, 0.5, 0.2703]], "relaxed_in": "r²SCAN+rVV10", "starting_structure": "a calculated one, made by putting other elements into a structure from the Materials Project or the Crystallography Open Database and relaxing it with the learned potential PET-OMat"}, "ground_state": {"method": "r²SCAN+rVV10", "program": "dft", "energy_above_hull_meV_per_atom": 18, "magnetic_order": "none"}, "run_times": {"this_property": ["r²SCAN+rVV10 single point with electric field gradients (4 atoms, 392 k-points): 8 s on 4 vCPUs (AMD EPYC)."]}}